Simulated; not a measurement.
{"formula": "MgZr3Ru2", "space_group": "P4/mmm", "property": "optical response and colour of a metal", "method": {"name": "r²SCAN", "program": "dft", "known_error": "In our tests on 21 metals, its reflectance near 633 nm missed the measured one by 4 percentage points in the median, but by 19 to 28 in copper, TiN and AuAl₂, and in an earlier test by 38 in VN."}, "notes": ["The spectrum is that of independent particles, without local fields or spin–orbit coupling. The free electrons' damping isn't calculated, but taken as 0.1 eV. The transitions between bands are smeared by 0.1 eV, and their lifetimes, which would smooth peaks and dips, are left out.", "A reflectance is a flat surface's at normal incidence, and the colour is that of its mirror reflection in daylight. They and ε are means over polarisations. The film is free-standing and has that mean ε, and the sunlight is AM1.5G. The sphere is far smaller than the wavelength, and a value for a range is a mean over photon energy. The dip is the lowest clear local minimum from 390 to 750 nm, and its place is only rough.", "The lowest plasmon is taken as the first energy at which ε₁ rises through zero with an ε₂ under 2, or under 5 if that zero is sharp. The strongest peak of energy loss can lie far higher. Over 8 eV ε₁ often grazes zero, so the plasmon can be many eV wide, and another zero could have counted. Its energy hasn't been tested against measurement."], "values": {"unscreened_plasma_energy_of_free_electrons_eV": 2.83, "least_unscreened_plasma_energy_over_polarisations_eV": 2.72, "polarisation_of_plasmon_and_onset": "none, as they are those of the mean ε", "lowest_plasmon_eV": 13.15, "interband_onset_eV": null, "reflectance_percent": {"450 nm": 47, "550 nm": 55, "633 nm": 62, "650 nm": 62}, "permittivity_at_633_nm": {"ε1": -4.6, "ε2": 27}, "dip_in_reflectance": {"wavelength_nm": 400, "reflectance_percent": 43}, "interband_ε2": {"0.5 eV": 46, "0.75 eV": 35, "1 eV": 38, "1.25 eV": 39, "1.5 eV": 42, "2 eV": 25, "3 eV": 14, "5 eV": 11}, "plasmonic_quality_−ε1/ε2_at_633_nm": 0.17, "colour_CIELAB": {"L*": 79, "a*": 2, "b*": 8, "C*": 9}, "sunlight_absorbed_by_an_opaque_piece_percent": 42, "daylight_through_a_10_nm_film_percent": 22, "width_of_hyperbolic_range_eV": 0.0, "absorption_of_a_small_sphere_in_water_um2_per_um3": {"400 to 700 nm": 14, "700 to 1350 nm": 3.2}, "mean_interband_ε2_from_800_to_2500_nm": 39}, "structure": {"cell": {"a": 3.296, "c": 10.3}, "sites": [["Mg", "1a", 0, 0, 0], ["Zr", "1d", 0.5, 0.5, 0.5], ["Zr", "2h", 0.5, 0.5, 0.1878], ["Ru", "2g", 0, 0, 0.3414]], "relaxed_in": "r²SCAN", "starting_structure": "a calculated one from the Alexandria database"}, "ground_state": {"method": "r²SCAN", "program": "dft", "energy_above_hull_meV_per_atom": 63, "magnetic_order": "none"}, "notes_on_the_results": {"notes": ["The free electrons' plasma energy is 2.83 eV (2.9 across c and 2.7 along c). The mean ε₁ first rises through zero at 0.46 eV, but with an ε₂ of 56 that is too damped to count as a plasmon. The lowest zero that is sharp, or has little loss, is the plasmon at 13.15 eV.", "Up to 8 eV, the mean ε₂ of the transitions between bands has a local peak of 22 at 3.8 eV. It is already over 1 at 0.3 eV, the lowest energy that is looked at, so no onset is given. A clear window, in which it stays under 1 just above the plasmon, is looked for only where the plasmon lies under 5 eV.", "At 633 nm, depending on the polarisation, it reflects 61% across c and 64% along c, a contrast of 3 points.", "Between 0.5 and 5 eV, a small sphere of it in water absorbs with its most prominent peak at 2.92 eV, where its cross-section for each volume is 19 μm² per μm³ and ε is 2.4 + 12i. By 5 eV that cross-section has risen further, to 43. The sphere's plasmon needs ε₁ near −3.5 and a small ε₂.", "From 2.26 eV to 2.72 eV, ε₁ is negative for one polarisation and positive for another, and that is the widest of several such stretches. But to count as hyperbolic it has to be larger in size than ε₂ in both, and no such range is 0.05 eV wide. Within that stretch it comes nearest at 2.62 eV, where ε is 2.6 + 16i across c and −2.0 + 13i along c."]}, "run_times": {"this_property": ["r²SCAN single point with independent-particle optics (6 atoms, 588 k-points, 147-point k-mesh for the optics, 99 bands, k·p interpolation between the k-points): 50 s on 4 vCPUs (AMD EPYC)."]}}